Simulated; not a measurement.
{"formula": "LaSn3", "space_group": "Pm-3m", "property": "plasma frequency and Fermi velocity", "method": {"name": "r²SCAN", "program": "The DFT code and BoltzTraP2 26.3.1", "known_error": "In our tests on 28 metals, its plasma frequencies missed the measured ones by 13% in the median and were mostly too high, most of all in the magnets Fe and FeSn, at 1.7 and 2.6 times the measured."}, "notes": ["BoltzTraP2 interpolated the bands from 1120 irreducible k-points. The sums over the Fermi surface are at 300 K, without spin–orbit coupling. The plasma frequency is Drude's, unscreened. All electrons are taken to have one mean free path λ, which isn't calculated. Correlations that make electrons heavier are left out.", "The remaining notes are on the crystal's structure and ground state.", "r²SCAN puts grey tin, the reference for Sn, about 0.1 eV per atom too far below white tin, the metal (against the real difference in Mehl et al., arXiv:2010.07168). So a metal's formation energy can be about 0.1 eV too high for each Sn atom, as our fit to measured intermetallics also finds, with a wide scatter. That changes its energy above the hull only where elemental Sn is a competing phase."], "structure": {"cell": {"a": 4.801}, "sites": [["La", "1a", 0, 0, 0], ["Sn", "3c", 0, 0.5, 0.5]], "relaxed_in": "r²SCAN", "starting_structure": "a measured one from the Crystallography Open Database"}, "values": {"plasma_frequency_eV": 7.19, "rms_fermi_velocity_1e5_m_per_s": 9.39, "resistivity_times_mean_free_path_1e-16_ohm_m2": 9.71}, "ground_state": {"method": "r²SCAN", "program": "dft", "energy_above_hull_meV_per_atom": 3, "magnetic_order": "none"}, "run_times": {"this_property": ["r²SCAN single point with band energies, 8 runs (4 atoms, 500 k-points): from 4 s (bands at 40 k-points) to 17 s (bands at 320 k-points) on 4 vCPUs (AMD EPYC), summing to 76 s.", "r²SCAN single point with band energies (4 atoms, 500 k-points, bands at 1,120 k-points): 9 s on 16 vCPUs (AMD EPYC).", "BoltzTraP2, band interpolation and Boltzmann transport, 5 runs (4 atoms, 4 bands): from 10 s (182 irreducible k-points) to 23 s (1,120 irreducible k-points) on 4 vCPUs (AMD EPYC), summing to 66 s.", "Together these used 12 vCPU-minutes."]}}